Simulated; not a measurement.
{"material": "amorphous SiO₂/largely crystalline HfO₂ with an oxide layer of 50% Pr and 50% W", "family": "dipole layers between amorphous silica and largely crystalline hafnia", "design": {"dopant": "Pr", "codopant": "W", "share": 50}, "added_cations_1e14_per_cm2": {"Pr": 3.63, "W": 3.63}, "method": "Learned potentials made this structure. NEP89 quenched the two films, and PET-MAD relaxed them, and then, with every mass set to 25 u, melted the middle of the stack at 5000 K, held it at 3200 K for 4.5 ps, cooled it to 1400 K in 9 ps and then to 100 K, and relaxed it. r²SCAN in our DFT code at 500 eV (PAW, Γ point, dipole correction) then relaxed it for up to 12 steps, towards 0.12 eV/Å. Atoms tagged 0 stayed where the potentials put them, and those tagged 2 moved as one body. The undoped stacks' and crystalline oxides' values were calculated beforehand in our DFT code, with the same PAW files. A threshold shift is the vacuum step of a blank, which is the same stack with a layer of HfO₂, less this stack's. The learned potential is poor for open 4f shells, so it melted La in place of Pr, and only the DFT relaxation tells the two apart. There Pr is trivalent, with its 4f electrons held in the core, so their levels are left out of the gap.", "check_against_measurements": "This method missed its check: for six elements, differences between mean shifts were 0.32 V off, where 0.25 was allowed and predicting no change gives 0.44. That supports a large change's direction, and not its size. The other quantities are unchecked. No measured shift was compared for Pr. No measured shift was compared for W.", "limits": "There is no silicon channel, gate metal or fixed charge, and the layer was put at the interface by hand. The potentials have no explicit long-range electrostatics. PET-MAD's energies favour large dipoles more than r²SCAN's do, so it probably exaggerates differences between layers. The slab's free faces can set its gap. The melt's height is fixed by an assumed volume for each oxide, which the added thickness mostly repeats.", "note": "This is one small glass. Its step scatters from glass to glass by 0.6 to 1.2 V, depending on the layer, so only the mean of many is a prediction. A state's shares are as our DFT code divides it among the atoms, and another division would give other shares.", "caution": "Some of these results are doubtful; see the notes after them.", "zero_of_the_shifts": "The blank only adds HfO₂ to HfO₂, which should shift nothing, yet its vacuum step lies 0.26 ± 0.05 V from that of the stack with no layer, for an unknown cause. So the zero of these shifts is unsure by about that much, and those from the blank were mostly more negative than the measured ones.", "threshold_shift_of_all_cells_V": {"mean": -0.408, "standard_error": 0.081, "cells": 127, "mean_from_the_stack_with_no_layer": -0.145}, "r2SCAN": {"vacuum_step_hafnia_less_silica_eV": -1.259, "slab_gap_eV": 3.452, "highest_filled_state_shares": {"O": 0.95, "Si": 0.0, "Hf": 0.05, "W": 0.0, "Pr": 0.0}, "lowest_empty_state_shares": {"O": 0.41, "Si": 0.0, "Hf": 0.06, "W": 0.49, "Pr": 0.04}, "threshold_shift_V": -0.443, "largest_force_left_eV_per_angstrom": 0.103, "dopants": {"Pr": {"effective_coordination_number": 6.36, "oxygen_bond_angstrom": 2.428, "share_of_its_oxygens_on_Si": 0.09, "share_of_its_oxygens_on_Hf": 0.57}, "W": {"effective_coordination_number": 4.21, "oxygen_bond_angstrom": 1.804, "share_of_its_oxygens_on_Si": 0.06, "share_of_its_oxygens_on_Hf": 0.5}}, "Si_O_Si_bridges": 45, "oxygens_on_one_Si": 6, "O_O_bonds": 0}, "structure_from_the_learned_potentials": {"cell_angstrom": [10.5, 10.5, 30.0], "elements": "O O O O O Si Si Si Si O Si Si O O O O O O O O Si Si O O Si Si O O O O Si O O Si Si O O Si O O Si Si Si Si O Si O O O O O O Si Si O O O Si O O O O O Si O O O O O Si O O Hf O Hf Hf Hf Hf O O O O O O O O O O O Hf O O O O O O O O O O O O O O Hf Hf Hf O O O O O Hf Hf Hf O O O O O Hf Hf Hf Hf Hf Hf O Hf O Hf Hf O O O O O Hf Hf O O Hf O O O W O O W O O O Pr O O Pr O O O W Pr O O O Pr O O O O W O", "tags": "01101001111001001110010101100011110000111111101110000111000000000011100122111121112121122122212112121221121221212121121212212222112211112122211211111111111111111111111111", "positions_angstrom": [[1.5, 6.109, 8.553], [8.565, 3.951, 10.131], [9.014, 10.418, 12.416], [9.453, 1.032, 5.226], [7.314, 6.561, 13.503], [4.208, 8.184, 6.232], [9.647, 2.476, 6.021], [10.131, 9.84, 13.429], [1.017, 8.357, 11.422], [3.888, 9.526, 10.691], [7.134, 4.306, 9.483], [3.072, 6.487, 8.42], [7.533, 4.379, 7.923], [0.96, 9.667, 12.447], [8.498, 3.562, 5.608], [2.8, 2.696, 7.546], [2.109, 1.63, 9.778], [0.758, 3.956, 10.396], [5.057, 7.355, 11.862], [9.347, 2.106, 7.584], [7.524, 4.675, 6.336], [9.851, 4.751, 10.654], [7.769, 8.031, 7.665], [2.573, 2.825, 12.043], [6.704, 9.218, 7.695], [0.249, 7.047, 8.898], [9.569, 8.573, 14.28], [3.265, 4.152, 5.461], [8.193, 6.123, 5.952], [9.105, 8.671, 5.425], [1.405, 2.556, 10.924], [5.234, 2.44, 12.255], [9.118, 0.603, 9.764], [6.347, 2.034, 11.154], [9.963, 10.041, 5.738], [0.976, 9.902, 5.218], [5.645, 8.907, 6.51], [2.952, 1.328, 8.41], [6.06, 0.513, 10.739], [0.11, 1.797, 11.568], [4.953, 6.083, 10.828], [3.888, 8.522, 11.997], [9.152, 1.117, 11.315], [4.015, 3.502, 12.462], [9.787, 6.121, 9.785], [2.338, 2.895, 5.989], [7.868, 2.029, 11.708], [3.823, 6.611, 9.819], [6.354, 5.625, 10.095], [3.351, 7.867, 7.585], [0.69, 3.065, 5.857], [9.98, 10.101, 7.36], [4.397, 5.188, 6.099], [5.03, 10.22, 9.799], [5.876, 9.066, 9.07], [4.325, 4.796, 11.565], [5.934, 4.643, 5.896], [2.359, 10.478, 5.834], [3.961, 5.355, 7.668], [3.424, 9.337, 5.412], [2.252, 0.192, 7.466], [2.692, 1.472, 5.239], [4.458, 0.77, 8.674], [8.807, 7.499, 6.558], [10.143, 7.243, 7.421], [4.354, 6.725, 5.485], [0.787, 8.342, 9.787], [10.184, 7.598, 11.897], [6.211, 3.022, 9.867], [9.003, 0.622, 8.142], [7.481, 0.161, 7.712], [2.44, 7.732, 11.85], [3.924, 4.95, 24.353], [5.074, 3.199, 24.778], [2.868, 4.922, 20.63], [9.361, 6.623, 13.301], [3.824, 3.843, 15.944], [5.488, 6.614, 19.462], [10.324, 3.209, 24.782], [7.148, 10.208, 21.0], [9.161, 6.637, 20.82], [4.012, 10.168, 20.429], [2.632, 3.207, 24.728], [6.349, 10.183, 17.981], [5.395, 4.95, 22.964], [0.072, 10.382, 17.147], [1.574, 6.697, 21.108], [5.394, 8.452, 22.961], [10.321, 10.208, 24.776], [2.909, 8.401, 20.658], [7.879, 10.206, 24.727], [7.921, 8.456, 22.77], [5.396, 1.453, 22.959], [6.769, 4.989, 19.064], [2.63, 10.204, 24.724], [1.531, 10.198, 21.101], [7.836, 6.231, 16.21], [2.674, 1.459, 22.769], [3.693, 10.136, 17.038], [2.672, 8.457, 22.764], [8.237, 0.705, 16.174], [5.072, 10.202, 24.774], [5.069, 6.7, 24.776], [9.35, 4.636, 18.892], [0.566, 10.251, 19.14], [1.26, 10.208, 23.251], [5.436, 3.308, 19.216], [7.923, 4.954, 22.772], [10.32, 6.705, 24.778], [9.462, 8.922, 19.311], [7.878, 6.709, 24.727], [2.409, 5.388, 16.37], [6.513, 3.203, 23.252], [7.954, 1.589, 20.618], [1.263, 3.209, 23.253], [7.253, 2.298, 18.842], [9.578, 5.018, 12.216], [7.924, 1.458, 22.771], [1.68, 1.508, 19.101], [7.882, 3.206, 24.728], [8.124, 4.898, 20.639], [3.922, 8.452, 24.35], [9.173, 8.455, 24.355], [0.203, 3.054, 19.516], [6.509, 6.702, 23.252], [9.176, 4.955, 24.356], [2.628, 6.707, 24.72], [3.928, 1.452, 24.352], [1.503, 4.649, 19.176], [2.942, 1.474, 20.657], [6.511, 10.204, 23.252], [0.144, 8.457, 22.965], [6.657, 3.255, 21.104], [1.512, 3.112, 21.162], [5.438, 3.463, 17.075], [9.26, 3.252, 20.976], [9.176, 1.458, 24.356], [7.994, 8.327, 20.599], [0.146, 1.461, 22.965], [2.673, 4.952, 22.767], [1.258, 6.706, 23.248], [4.024, 3.202, 20.76], [0.061, 7.184, 16.832], [0.144, 4.956, 22.963], [9.843, 1.393, 16.024], [0.48, 5.972, 14.343], [1.73, 8.557, 19.049], [6.522, 6.784, 15.129], [6.66, 6.694, 21.13], [4.024, 3.9, 14.005], [4.041, 6.699, 20.89], [0.247, 6.633, 19.178], [2.904, 2.161, 15.811], [5.08, 5.86, 15.516], [2.806, 0.065, 14.837], [4.451, 1.488, 18.953], [2.24, 8.123, 15.265], [9.334, 2.874, 15.173], [1.357, 6.691, 15.72], [7.946, 3.821, 17.147], [6.379, 8.475, 15.58], [4.234, 5.035, 19.008], [4.003, 9.399, 13.327], [8.338, 8.938, 17.094], [7.127, 7.79, 18.847], [10.107, 2.461, 17.52], [0.223, 0.47, 14.521], [4.452, 8.316, 18.927], [4.688, 10.165, 18.48], [9.7, 1.08, 19.838]]}, "structure_after_r2SCAN": {"cell_angstrom": [10.5, 10.5, 30.0], "elements": "O O O O O Si Si Si Si O Si Si O O O O O O O O Si Si O O Si Si O O O O Si O O Si Si O O Si O O Si Si Si Si O Si O O O O O O Si Si O O O Si O O O O O Si O O O O O Si O O Hf O Hf Hf Hf Hf O O O O O O O O O O O Hf O O O O O O O O O O O O O O Hf Hf Hf O O O O O Hf Hf Hf O O O O O Hf Hf Hf Hf Hf Hf O Hf O Hf Hf O O O O O Hf Hf O O Hf O O O W O O W O O O Pr O O Pr O O O W Pr O O O Pr O O O O W O", "tags": "01101001111001001110010101100011110000111111101110000111000000000011100122111121112121122122212112121221121221212121121212212222112211112122211211111111111111111111111111", "positions_angstrom": [[1.5, 6.109, 8.553], [8.56, 3.923, 10.122], [9.046, 10.374, 12.427], [9.453, 1.032, 5.226], [7.368, 6.314, 13.498], [4.208, 8.184, 6.232], [9.647, 2.476, 6.021], [10.155, 9.72, 13.4], [1.056, 8.286, 11.404], [3.882, 9.519, 10.689], [7.13, 4.28, 9.48], [3.072, 6.487, 8.42], [7.533, 4.379, 7.923], [0.973, 9.59, 12.416], [8.498, 3.562, 5.608], [2.8, 2.696, 7.546], [2.108, 1.588, 9.773], [0.76, 3.899, 10.296], [5.099, 7.368, 11.828], [9.347, 2.106, 7.584], [7.524, 4.675, 6.336], [9.872, 4.701, 10.601], [7.769, 8.031, 7.665], [2.579, 2.856, 11.986], [6.704, 9.218, 7.695], [0.244, 7.035, 8.894], [9.598, 8.434, 14.233], [3.265, 4.152, 5.461], [8.193, 6.123, 5.952], [9.105, 8.671, 5.425], [1.409, 2.533, 10.899], [5.251, 2.444, 12.24], [9.126, 0.58, 9.764], [6.36, 2.007, 11.15], [9.963, 10.041, 5.738], [0.976, 9.902, 5.218], [5.645, 8.907, 6.51], [2.952, 1.328, 8.41], [6.056, 0.489, 10.742], [0.125, 1.773, 11.564], [4.954, 6.065, 10.844], [3.91, 8.507, 11.989], [9.17, 1.079, 11.325], [4.015, 3.476, 12.485], [9.783, 6.088, 9.761], [2.338, 2.895, 5.989], [7.88, 1.986, 11.709], [3.809, 6.554, 9.83], [6.339, 5.586, 10.094], [3.351, 7.867, 7.585], [0.69, 3.065, 5.857], [9.98, 10.101, 7.36], [4.397, 5.188, 6.099], [5.023, 10.212, 9.797], [5.871, 9.06, 9.064], [4.355, 4.827, 11.681], [5.934, 4.643, 5.896], [2.359, 10.478, 5.834], [3.961, 5.355, 7.668], [3.424, 9.337, 5.412], [2.252, 0.192, 7.466], [2.692, 1.472, 5.239], [4.458, 0.77, 8.674], [8.807, 7.499, 6.558], [10.143, 7.243, 7.421], [4.354, 6.725, 5.485], [0.789, 8.323, 9.778], [10.264, 7.471, 11.888], [6.228, 2.98, 9.85], [9.003, 0.622, 8.142], [7.481, 0.161, 7.712], [2.483, 7.68, 11.836], [3.947, 4.519, 24.321], [5.097, 2.768, 24.746], [2.888, 4.512, 20.587], [9.42, 6.489, 13.273], [3.866, 3.64, 16.008], [5.511, 6.201, 19.403], [10.347, 2.777, 24.75], [7.169, 9.782, 20.979], [9.177, 6.224, 20.823], [4.036, 9.75, 20.403], [2.655, 2.775, 24.697], [6.451, 9.774, 18.07], [5.418, 4.519, 22.932], [0.05, 10.024, 17.132], [1.6, 6.282, 21.073], [5.417, 8.021, 22.93], [10.344, 9.776, 24.745], [2.926, 7.98, 20.619], [7.902, 9.775, 24.695], [7.944, 8.024, 22.738], [5.418, 1.022, 22.927], [6.787, 4.582, 19.049], [2.652, 9.772, 24.692], [1.551, 9.769, 21.062], [7.937, 5.862, 16.198], [2.696, 1.027, 22.737], [3.845, 9.779, 16.983], [2.695, 8.026, 22.733], [8.221, 0.246, 16.112], [5.094, 9.771, 24.742], [5.092, 6.269, 24.745], [9.374, 4.262, 18.889], [0.593, 9.837, 19.126], [1.283, 9.777, 23.219], [5.467, 2.896, 19.181], [7.946, 4.523, 22.74], [10.343, 6.274, 24.746], [9.499, 8.497, 19.314], [7.901, 6.278, 24.696], [2.429, 5.228, 16.388], [6.536, 2.771, 23.22], [7.974, 1.166, 20.584], [1.286, 2.778, 23.222], [7.283, 1.896, 18.814], [9.662, 4.908, 12.18], [7.947, 1.027, 22.739], [1.707, 1.089, 19.066], [7.904, 2.775, 24.697], [8.144, 4.487, 20.62], [3.945, 8.02, 24.318], [9.195, 8.024, 24.323], [0.216, 2.648, 19.493], [6.532, 6.271, 23.221], [9.198, 4.524, 24.324], [2.651, 6.276, 24.688], [3.95, 1.021, 24.321], [1.516, 4.243, 19.153], [2.967, 1.07, 20.627], [6.534, 9.772, 23.22], [0.167, 8.026, 22.933], [6.675, 2.83, 21.07], [1.535, 2.682, 21.128], [5.519, 3.129, 17.034], [9.278, 2.831, 20.948], [9.199, 1.026, 24.324], [8.003, 7.901, 20.57], [0.168, 1.03, 22.934], [2.696, 4.521, 22.735], [1.281, 6.275, 23.217], [4.043, 2.802, 20.721], [0.04, 6.927, 16.878], [0.167, 4.525, 22.931], [9.783, 1.036, 16.031], [0.5, 5.82, 14.355], [1.755, 8.135, 19.001], [6.616, 6.469, 15.151], [6.666, 6.279, 21.091], [3.973, 3.747, 14.056], [4.066, 6.278, 20.83], [0.249, 6.228, 19.192], [2.926, 1.986, 15.904], [5.149, 5.594, 15.57], [2.817, -0.132, 14.944], [4.5, 1.074, 18.953], [2.196, 7.983, 15.307], [9.198, 2.51, 15.204], [1.363, 6.519, 15.752], [7.964, 3.478, 17.162], [6.517, 8.152, 15.624], [4.242, 4.617, 18.931], [4.018, 9.353, 13.332], [8.428, 8.564, 17.114], [7.161, 7.356, 18.81], [10.046, 2.084, 17.531], [0.293, 0.278, 14.54], [4.476, 7.916, 18.887], [4.766, 9.758, 18.481], [9.725, 0.656, 19.826]]}, "notes_on_the_results": {"known_limit": "Where our DFT code holds a lanthanide's 4f shell in the core, it uses pslibrary's PAW files with an added f projector. That projector was set by agreement with VASP, so a repeat in VASP isn't wholly independent. "}, "run_times": ["melt and quench of 2 cells with the learned potential PET-MAD, 64 runs (170 atoms): 2,576 to 5,684 s each on 4 vCPUs (AMD EPYC, Intel Xeon).", "r²SCAN relaxation in our DFT code, 128 runs (170 atoms): 158 to 1,750 s each on 16 vCPUs (AMD EPYC, Intel Xeon).", "HSE06 single point in our DFT code, 4 runs (170 atoms): 580 to 999 s each on 16 vCPUs (AMD EPYC, Intel Xeon)."]}